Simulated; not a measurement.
{"formula": "C12H10O16Tb2", "space_group": "P-1", "property": "orbital make-up of the electronic states", "method": {"name": "r²SCAN+rVV10, with Löwdin's projections of the states", "program": "our DFT code", "known_error": "In our tests on 61 crystals, our DFT code and VASP agreed within 0.05 eV on a centre and 1 point on a share nine times in ten, but another choice of orbitals often changes a share by 10 to 60% of itself, and typically moves a centre by 0.1 eV, or by 0.3 for an early metal's d and 0.7 for a metal's p."}, "notes": ["Our DFT code projects the states on free atoms' orbitals, made orthogonal by Löwdin's method, and our own script averages over energy, so counts and shares are approximate.", "A shell's centre is the mean energy of the middle 80% of its filled states, over all its element's atoms, and its marks are the means around their 10% and 90% points. Its count includes its share of the bonds, so a formally empty shell has one too.", "Energies are from the valence-band top, and states are counted down to −12 eV. A shell may have gaps between its marks, so its centre is a mean and needn't be a level. Weight in a distant band can pull a mark far out, and the centre too.", "The shares of the highest filled and the lowest empty state are means over any states that are degenerate with them. Those within 0.3 eV can differ, since a flatter band nearby can outweigh that state.", "The rest of the states lies in shells that aren't named, such as most elements' outer s, or in no orbital, as between the atoms. Most metals' empty p shells aren't projected on, so their neighbours' counts and shares take in part of that weight.", "The d shell of Tb is wide enough to take in part of the neighbours' states, so its weight in the filled states can be too high.", "The remaining notes are on the crystal's structure and ground state.", "Tb is calculated as trivalent, with its 4f electrons held in the core, so their moment and levels are left out. Its PAW file is pslibrary's, regenerated with an added f projector that was set by agreement with VASP.", "Tb's filled 4f level can really lie above the anions' bands, and narrow the gap greatly.", "The gap in r²SCAN+rVV10 is usually too narrow, unless a real 4f level lies inside it."], "caution": "Some of these results are doubtful; see the notes after them.", "structure": {"cell": {"a": 6.021, "b": 8.557, "c": 8.891, "alpha": 110.44, "beta": 111.49, "gamma": 90.73}, "sites": [["Tb", "2i", 0.194, 0.1465, 0.3134], ["H", "2i", 0.0155, 0.163, 0.6005], ["H", "2i", 0.1716, 0.7738, 0.5361], ["H", "2i", 0.2882, 0.8643, 0.9708], ["H", "2i", 0.2499, 0.518, 0.1703], ["H", "2i", 0.3133, 0.7759, 0.7888], ["C", "2i", 0.1808, 0.2068, 0.9353], ["C", "2i", 0.3521, 0.3558, 0.9697], ["C", "2i", 0.3627, 0.5104, 0.0975], ["C", "2i", 0.3871, 0.5355, 0.5097], ["C", "2i", 0.4918, 0.3446, 0.8715], ["C", "2i", 0.4925, 0.8198, 0.2585], ["O", "2i", 0.0228, 0.8229, 0.5107], ["O", "2i", 0.0413, 0.1227, 0.7783], ["O", "2i", 0.1796, 0.1732, 0.0611], ["O", "2i", 0.2017, 0.8188, 0.8434], ["O", "2i", 0.1907, 0.439, 0.4263], ["O", "2i", 0.4174, 0.9346, 0.2023], ["O", "2i", 0.46, 0.1703, 0.589], ["O", "2i", 0.4237, 0.6895, 0.6094]], "relaxed_in": "r²SCAN+rVV10", "starting_structure": "a measured one from the Crystallography Open Database"}, "values": {"filled_shells": {"Tb 5d": {"electrons_per_atom": 1.2, "centre_eV": -4.16, "lower_mark_eV": -7.5, "upper_mark_eV": -1.2}, "H 1s": {"electrons_per_atom": 0.4, "centre_eV": -6.52, "lower_mark_eV": -8.7, "upper_mark_eV": -3.6}, "C 2p": {"electrons_per_atom": 2.3, "centre_eV": -5.23, "lower_mark_eV": -10.1, "upper_mark_eV": -0.9}, "O 2p": {"electrons_per_atom": 4.8, "centre_eV": -3.32, "lower_mark_eV": -7.3, "upper_mark_eV": -0.8}}, "shares_within_0.3_eV_of_the_valence_band_top_percent": {"O 2p": 65, "C 2p": 30, "Tb 5d": 1, "the rest": 4}, "shares_within_0.3_eV_of_the_conduction_band_bottom_percent": {"C 2p": 63, "O 2p": 30, "Tb 5d": 2, "H 1s": 1, "the rest": 4}, "shares_of_the_highest_filled_state_percent": {"O 2p": 76, "C 2p": 16, "Tb 5d": 1, "the rest": 6}, "shares_of_the_lowest_empty_state_percent": {"C 2p": 66, "O 2p": 26, "Tb 5d": 3, "H 1s": 1, "the rest": 4}}, "ground_state": {"method": "r²SCAN+rVV10", "program": "our DFT code", "energy_above_hull_meV_per_atom": 86, "magnetic_order_without_4f_moments": "none"}, "notes_on_the_results": {"notes": ["What a shell has below the lowest energy that is counted, as in the 2s bands of N, O and F, is left out, so its count can be short. That limit may run through a band here, so the marks and centres of C 2p may depend on it."]}, "run_times": {"this_property": ["Our DFT code, r²SCAN+rVV10 single point with density of states (40 atoms, 80 k-points, 560-point k-mesh for the density of states): 1.8 min on 16 vCPUs (AMD EPYC)."]}}